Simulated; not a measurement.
{"molecule": "WCl4(OiPr)2", "what": "The cross section and rate for the ionisation of tetrachlorodiisopropoxotungsten by electrons, with its polarisability, in the gas", "formula": "C6H14Cl4O2W", "ligands": {"OiPr": "isopropoxo"}, "about": "Each species is calculated as one molecule in vacuum, in its lowest form found. Molecules are chosen to fill series, and some have never been made.", "series": ["The ions of WCl4X2, in the gas", "The ions of WCl₆₋ₙ(OiPr)ₙ, in the gas"], "method": {"structure": "The lowest form found of the neutral, a singlet, from starts that the learned potential OrbMol-v2 proposed. It was relaxed in ωB97X-D3(BJ), in PySCF.", "cross_section": "The binary-encounter-Bethe (BEB) model of Kim and Rudd (Phys. Rev. A 50, 3954), a formula with no fitted constant, on the binding and kinetic energies of Hartree–Fock orbitals from PySCF 2.15.1. Those are in def2-TZVP. The level with the largest share (82%) of the orbital that ωB97X-D3(BJ)'s ion lacks is moved to ωB97M-V's vertical ionisation energy, as is any that lies above that, and the others keep Hartree–Fock's energies, which are often too deep. The rates depend strongly on those levels, so they're rougher than the peak. It's the total over all the ions that a collision gives, but leaves out excitation followed by autoionisation. Orbitals of like energies are listed together. Atoms beyond Ne have that basis uncontracted, and SBKJC core potentials, after Huo and Kim (Chem. Phys. Lett. 319, 576). Ionisation from those cores is left out.", "on_G₀W₀'s_levels": "The same sum, on ωB97X-D3(BJ)'s orbitals in that basis, with their binding energies from PySCF's G₀W₀ (density-fitted, by analytic continuation), and with no level moved. Each estimates a band of the photoelectron spectrum, without spin–orbit coupling, though beyond about 20 eV a real band often breaks up into satellites. Levels that DFT puts deeper than 40 eV only keep DFT's energies, and are marked so. A level's make-up is Löwdin's, in the free atoms' orbitals.", "dipole_and_polarisability": "ωB97M-V without its VV10 term, in PySCF, with all electrons in x2c-TZVPPall and diffuse functions. The polarisability is the electronic part alone, from the dipole in small static fields."}, "checks_against_measurements": ["On 1 measured peak cross section of a transition metal's compound, BEB on Hartree–Fock's levels is off by 0.30 Å² (2.0%), but that is too few to judge. BEB on G₀W₀'s levels is off by 9.7%.", "The rates, and the cross sections away from the peak, aren't checked.", "On 23 measured first photoelectron bands of transition metals' compounds (mostly closed shells), G₀W₀ is off by a mean of 0.25 eV (2.6%) and at most 0.7 eV, which passes the limit of 5% that was set beforehand. Their deeper levels aren't checked.", "On 16 measured polarisabilities (of hydrides, halides, three metallocenes and OsO4), ωB97M-V is off by a mean of 0.31 Å³ (3.6%), which passes the limit of 6% that was set beforehand, as do its trends. It had no case like this one, so this counts as unchecked."], "vertical_ionisation_energy_eV": {"ωB97M-V": 10.31, "PBE0-D3(BJ)": 9.84, "r²SCAN-D4": 9.53, "B2GP-PLYP-D3(BJ)": 10.11}, "Hartree–Fock_orbitals_[binding_eV,kinetic_eV,electrons]": [[11.4, 25.8, 2, "moved to the ionisation energy"], [12.0, 28.9, 4], [12.0, 33.6, 4], [12.5, 25.5, 2], [12.5, 42.6, 2], [12.9, 27.4, 2], [12.9, 39.4, 2], [13.5, 27.5, 2], [13.8, 30.4, 6], [14.5, 32.7, 2], [14.8, 23.2, 2], [14.9, 35.8, 2], [15.0, 28.8, 4], [15.3, 30.6, 4], [15.5, 37.7, 2], [16.0, 29.2, 2], [16.2, 24.1, 2], [16.2, 33.8, 2], [17.2, 40.4, 2], [17.6, 34.6, 2], [17.7, 42.0, 2], [18.2, 42.3, 2], [19.0, 39.8, 2], [20.0, 38.6, 2], [22.2, 42.1, 2], [23.2, 44.3, 2], [25.9, 35.3, 4], [29.0, 18.2, 2], [29.0, 40.3, 4], [29.2, 15.8, 4], [30.0, 14.6, 2], [37.1, 73.0, 2], [38.3, 71.0, 2], [59.3, 50.5, 6], [100.0, 37.1, 2], [306.4, 435.9, 12], [561.0, 794.4, 4]], "BEB_cross_section_Å²": {"12 eV": 0.247, "15 eV": 2.76, "20 eV": 10.1, "30 eV": 21.2, "50 eV": 31.0, "70 eV": 33.4, "100 eV": 32.8, "200 eV": 26.4, "500 eV": 15.6, "1000 eV": 9.47}, "its_peak": {"eV": 78, "Å²": 33.5}, "BEB_rate_coefficient_for_Maxwellian_electrons_m³_per_s": {"kT = 2 eV": {"value": 4.1e-16, "with_the_methods'_highest_and_lowest_ionisation_energies": [4.1e-16, 4.8e-16]}, "kT = 3 eV": {"value": 4.3e-15, "with_the_methods'_highest_and_lowest_ionisation_energies": [4.3e-15, 4.7e-15]}, "kT = 5 eV": {"value": 3.5e-14, "with_the_methods'_highest_and_lowest_ionisation_energies": [3.5e-14, 3.6e-14]}, "kT = 10 eV": {"value": 2.1e-13, "with_the_methods'_highest_and_lowest_ionisation_energies": [2.1e-13, 2.1e-13]}}, "on_G₀W₀'s_levels": {"G₀W₀_levels_[binding_eV,kinetic_eV,electrons,make-up]": [[10.3, 26.1, 2, "100% Cl 3p"], [10.7, 35.3, 4, "75% Cl 3p"], [10.8, 36.6, 2, "71% Cl 3p, 20% O 2p"], [10.9, 30.3, 2, "83% Cl 3p"], [11.1, 40.9, 2, "50% Cl 3p, 29% O 2p"], [11.2, 25.7, 2, "95% Cl 3p"], [11.5, 42.3, 2, "35% O 2p, 33% Cl 3p"], [11.6, 27.7, 2, "77% Cl 3p"], [12.3, 27.9, 2, "65% Cl 3p"], [12.6, 28.7, 2, "56% Cl 3p, 30% C 2p"], [12.6, 31.5, 2, "42% C 2p, 26% H 1s"], [12.9, 32.6, 2, "62% C 2p, 23% H 1s"], [13.3, 33.2, 2, "39% C 2p, 27% H 1s"], [13.4, 31.0, 2, "49% Cl 3p"], [13.8, 37.8, 2, "43% C 2p, 30% H 1s"], [13.9, 30.6, 2, "49% C 2p, 31% H 1s"], [14.0, 30.3, 4, "43% Cl 3p, 22% W 5d"], [14.2, 30.4, 6, "53% C 2p, 31% H 1s"], [14.4, 24.4, 2, "70% Cl 3p"], [14.7, 34.7, 2, "38% C 2p, 20% O 2p"], [15.3, 38.2, 2, "47% C 2p, 31% O 2p"], [15.8, 40.9, 2, "42% O 2p, 23% C 2p"], [15.9, 41.5, 2, "39% C 2p, 31% O 2p"], [16.0, 33.7, 2, "59% C 2p"], [16.9, 39.3, 2, "40% C 2p, 32% O 2p"], [17.8, 37.6, 2, "44% C 2p, 22% O 2p"], [19.7, 43.4, 2, "26% H 1s, 25% C 2s"], [20.4, 46.0, 2, "32% O 2p, 22% C 2s"], [22.9, 36.2, 4, "48% C 2s, 31% H 1s"], [24.1, 17.4, 2, "91% Cl 3s"], [24.2, 15.9, 4, "92% Cl 3s"], [24.9, 14.8, 2, "80% Cl 3s"], [25.0, 42.5, 4, "50% C 2s"], [31.0, 72.5, 2, "66% O 2s"], [31.7, 71.1, 2, "63% O 2s"], [52.9, 50.3, 6, "97% W 5p", "DFT's"], [88.8, 37.5, 2, "97% W 5s", "DFT's"], [280.4, 435.5, 12, "99% C 1s", "DFT's"], [524.5, 793.7, 4, "100% O 1s", "DFT's"]], "BEB_cross_section_Å²": {"12 eV": 1.0, "15 eV": 5.27, "20 eV": 14.5, "30 eV": 27.3, "50 eV": 37.6, "70 eV": 39.7, "100 eV": 38.5, "200 eV": 30.4, "500 eV": 17.8, "1000 eV": 10.7}, "its_peak": {"eV": 73, "Å²": 39.7}, "BEB_rate_coefficient_for_Maxwellian_electrons_m³_per_s": {"kT = 2 eV": 7.6e-16, "kT = 3 eV": 7.1e-15, "kT = 5 eV": 5e-14, "kT = 10 eV": 2.7e-13}, "agreement": "Its first level, at 10.34 eV, is within 1% of ωB97M-V's vertical ionisation energy without its spin–orbit shift. Its peak is 19% above that on Hartree–Fock's levels, and its rate at kT = 3 eV is 64% above theirs."}, "in_ωB97M-V": {"dipole_moment_D": 1.44, "mean_polarisability_Å³": 29.5}, "atoms_in_ωB97X-D3(BJ)_Å": "W 0.000 0.000 0.000; Cl 1.723 0.803 -1.390; Cl -0.934 -1.146 -1.834; Cl -1.678 -0.781 1.353; Cl 0.908 1.113 1.787; C 3.276 -2.312 0.057; C 1.860 -2.439 -0.481; C 1.231 -3.807 -0.274; O 1.045 -1.470 0.190; H 3.654 -1.290 -0.092; H 3.938 -3.012 -0.476; H 3.304 -2.550 1.131; H 1.830 -2.161 -1.548; H 1.224 -4.071 0.795; H 1.811 -4.567 -0.819; H 0.198 -3.816 -0.651; C -2.833 2.111 -1.895; C -1.323 2.197 -1.751; C -0.788 3.607 -1.565; O -0.945 1.425 -0.605; H -3.150 2.658 -2.797; H -3.330 2.558 -1.020; H -3.152 1.063 -1.989; H -0.829 1.711 -2.609; H 0.303 3.590 -1.430; H -1.249 4.080 -0.684; H -1.024 4.214 -2.453", "run_times": ["ωB97X-D3(BJ) relaxations of a neutral species, with its vibrations, and its single points in four functionals and with spin–orbit coupling, and its ions at that structure, its Hartree–Fock orbitals and its dipole in small fields, in PySCF (27 atoms): 4,226 s on 16 vCPUs (Intel Xeon).", "ωB97X-D3(BJ) single points of a neutral and its cation, with the neutral's Hartree–Fock orbitals and G0W0 levels, in PySCF (27 atoms): 943 s on 32 vCPUs (AMD EPYC)."]}